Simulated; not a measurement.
{"formula": "Ba2TiS4", "space_group": "Pnma", "property": "infrared spectrum", "method": {"name": "r²SCAN+rVV10, from the harmonic vibrations at Γ and the Born charges, with the response to a field in r²SCAN", "program": "dft", "known_error": "In our tests of r²SCAN on 200 measured infrared and Raman lines of 41 crystals, half of the frequencies were within 1.6% and nine in ten within 7%, soft ones worst, but no intensity was compared with a measurement."}, "notes": ["By symmetry, the optical modes are 13Ag + 8B1g + 13B2g + 8B3g, seen in Raman spectra alone; 12B1u + 7B2u + 12B3u, seen in infrared spectra alone; and 8Au, seen in neither.", "Only a few kinds of bond are examined in naming a mode's motion, so it may also stretch others.", "The lines are at their harmonic, transverse frequencies. Stability away from Γ wasn't calculated. Intensities are areas, averaged over directions and for a mole of the formula as it's written. A relative one has the largest as 100, and is null where symmetry forbids the line. Brackets give the direction of the field that is absorbed. Only the main shares of the kinetic energy are given.", "The remaining notes are on the crystal's structure and ground state.", "The gap in r²SCAN+rVV10 is typically 20 to 30% too narrow, by our tests."], "caution": "Some of these results are doubtful; see the notes after them.", "structure": {"cell": {"a": 9.083, "b": 6.815, "c": 12.329}, "sites": [["Ba", "4c", 0.0246, 0.25, 0.1734], ["Ba", "4c", 0.367, 0.25, 0.9168], ["Ti", "4c", 0.2721, 0.25, 0.5737], ["S", "4c", 0.0187, 0.25, 0.9067], ["S", "4c", 0.1927, 0.25, 0.4009], ["S", "8d", 0.1672, 0.5096, 0.6503]], "relaxed_in": "r²SCAN+rVV10", "starting_structure": "a measured one from the Crystallography Open Database"}, "values": {"infrared_active_lines": 31, "strongest_line_cm-1": 461, "its_intensity_km_per_mol": 620, "total_intensity_km_per_mol": 2692, "highest_polar_longitudinal_frequency_cm-1": 505, "lines": [{"frequency_cm-1": 33, "symmetry": "Ag", "relative_intensity": null, "raman_active": true, "kinetic_energy": "Ba 69%, S 28%"}, {"frequency_cm-1": 38, "symmetry": "B1u (∥ c)", "relative_intensity": 1, "raman_active": false, "kinetic_energy": "Ba 65%, S 25%"}, {"frequency_cm-1": 39, "symmetry": "Au", "relative_intensity": null, "raman_active": false, "kinetic_energy": "Ba 66%, S 27%"}, {"frequency_cm-1": 39, "symmetry": "B2g", "relative_intensity": null, "raman_active": true, "kinetic_energy": "Ba 81%, S 16%"}, {"frequency_cm-1": 42, "symmetry": "B3u (∥ a)", "relative_intensity": 0, "raman_active": false, "kinetic_energy": "Ba 92%"}, {"frequency_cm-1": 43, "symmetry": "B3g", "relative_intensity": null, "raman_active": true, "kinetic_energy": "S 94%", "motion": "turns TiS₄ groups"}, {"frequency_cm-1": 49, "symmetry": "B1g", "relative_intensity": null, "raman_active": true, "kinetic_energy": "Ba 89%"}, {"frequency_cm-1": 51, "symmetry": "Au", "relative_intensity": null, "raman_active": false, "kinetic_energy": "Ba 58%, S 42%"}, {"frequency_cm-1": 54, "symmetry": "B3g", "relative_intensity": null, "raman_active": true, "kinetic_energy": "Ba 81%, S 18%"}, {"frequency_cm-1": 55, "symmetry": "B1g", "relative_intensity": null, "raman_active": true, "kinetic_energy": "S 47%, Ba 46%"}, {"frequency_cm-1": 59, "symmetry": "B2u (∥ b)", "relative_intensity": 10, "raman_active": false, "kinetic_energy": "S 77%, Ba 23%", "motion": "turns TiS₄ groups"}, {"frequency_cm-1": 61, "symmetry": "B1u (∥ c)", "relative_intensity": 6, "raman_active": false, "kinetic_energy": "Ba 76%, S 19%"}, {"frequency_cm-1": 64, "symmetry": "Ag", "relative_intensity": null, "raman_active": true, "kinetic_energy": "Ba 79%, S 21%"}, {"frequency_cm-1": 65, "symmetry": "B2u (∥ b)", "relative_intensity": 12, "raman_active": false, "kinetic_energy": "Ba 78%, S 19%"}, {"frequency_cm-1": 67, "symmetry": "B3g", "relative_intensity": null, "raman_active": true, "kinetic_energy": "Ba 94%"}, {"frequency_cm-1": 68, "symmetry": "Au", "relative_intensity": null, "raman_active": false, "kinetic_energy": "Ba 48%, S 46%"}, {"frequency_cm-1": 74, "symmetry": "B2g", "relative_intensity": null, "raman_active": true, "kinetic_energy": "Ba 84%"}, {"frequency_cm-1": 78, "symmetry": "Ag", "relative_intensity": null, "raman_active": true, "kinetic_energy": "Ba 77%"}, {"frequency_cm-1": 81, "symmetry": "B2u (∥ b)", "relative_intensity": 9, "raman_active": false, "kinetic_energy": "S 77%, Ba 22%", "motion": "turns TiS₄ groups"}, {"frequency_cm-1": 83, "symmetry": "Ag", "relative_intensity": null, "raman_active": true, "kinetic_energy": "Ba 88%"}, {"frequency_cm-1": 83, "symmetry": "B1g", "relative_intensity": null, "raman_active": true, "kinetic_energy": "S 52%, Ba 48%"}, {"frequency_cm-1": 86, "symmetry": "B3u (∥ a)", "relative_intensity": 0, "raman_active": false, "kinetic_energy": "Ba 85%"}, {"frequency_cm-1": 86, "symmetry": "B2g", "relative_intensity": null, "raman_active": true, "kinetic_energy": "Ba 77%"}, {"frequency_cm-1": 90, "symmetry": "B3u (∥ a)", "relative_intensity": 3, "raman_active": false, "kinetic_energy": "Ba 90%"}, {"frequency_cm-1": 97, "symmetry": "Au", "relative_intensity": null, "raman_active": false, "kinetic_energy": "S 75%, Ba 24%", "motion": "turns TiS₄ groups"}, {"frequency_cm-1": 99, "symmetry": "B3g", "relative_intensity": null, "raman_active": true, "kinetic_energy": "S 71%, Ti 23%", "motion": "shifts TiS₄ groups"}, {"frequency_cm-1": 102, "symmetry": "B2g", "relative_intensity": null, "raman_active": true, "kinetic_energy": "Ba 78%, S 20%"}, {"frequency_cm-1": 103, "symmetry": "B1u (∥ c)", "relative_intensity": 4, "raman_active": false, "kinetic_energy": "Ba 77%, S 22%"}, {"frequency_cm-1": 103, "symmetry": "B1g", "relative_intensity": null, "raman_active": true, "kinetic_energy": "S 73%", "motion": "shifts TiS₄ groups"}, {"frequency_cm-1": 107, "symmetry": "Ag", "relative_intensity": null, "raman_active": true, "kinetic_energy": "Ba 46%, S 44%"}, {"frequency_cm-1": 111, "symmetry": "B3g", "relative_intensity": null, "raman_active": true, "kinetic_energy": "S 85%", "motion": "turns TiS₄ groups"}, {"frequency_cm-1": 114, "symmetry": "B2u (∥ b)", "relative_intensity": 19, "raman_active": false, "kinetic_energy": "S 80%", "motion": "turns TiS₄ groups"}, {"frequency_cm-1": 114, "symmetry": "Au", "relative_intensity": null, "raman_active": false, "kinetic_energy": "S 89%", "motion": "turns TiS₄ groups"}, {"frequency_cm-1": 117, "symmetry": "B2g", "relative_intensity": null, "raman_active": true, "kinetic_energy": "S 60%, Ba 30%"}, {"frequency_cm-1": 119, "symmetry": "B1u (∥ c)", "relative_intensity": 11, "raman_active": false, "kinetic_energy": "Ba 50%, S 46%"}, {"frequency_cm-1": 120, "symmetry": "B1g", "relative_intensity": null, "raman_active": true, "kinetic_energy": "S 97%", "motion": "turns TiS₄ groups"}, {"frequency_cm-1": 123, "symmetry": "B3u (∥ a)", "relative_intensity": 8, "raman_active": false, "kinetic_energy": "S 81%, Ba 18%", "motion": "turns TiS₄ groups"}, {"frequency_cm-1": 127, "symmetry": "B1u (∥ c)", "relative_intensity": 17, "raman_active": false, "kinetic_energy": "S 58%, Ba 38%"}, {"frequency_cm-1": 127, "symmetry": "Ag", "relative_intensity": null, "raman_active": true, "kinetic_energy": "S 74%"}, {"frequency_cm-1": 132, "symmetry": "B2g", "relative_intensity": null, "raman_active": true, "kinetic_energy": "S 54%, Ba 33%"}, {"frequency_cm-1": 135, "symmetry": "B3u (∥ a)", "relative_intensity": 7, "raman_active": false, "kinetic_energy": "S 57%, Ti 28%, Ba 15%", "motion": "shifts TiS₄ groups"}, {"frequency_cm-1": 142, "symmetry": "B1u (∥ c)", "relative_intensity": 4, "raman_active": false, "kinetic_energy": "S 54%, Ba 29%, Ti 17%", "motion": "shifts TiS₄ groups"}, {"frequency_cm-1": 145, "symmetry": "B3u (∥ a)", "relative_intensity": 33, "raman_active": false, "kinetic_energy": "S 47%, Ba 31%, Ti 22%", "motion": "shifts TiS₄ groups"}, {"frequency_cm-1": 146, "symmetry": "Ag", "relative_intensity": null, "raman_active": true, "kinetic_energy": "S 60%, Ti 22%, Ba 18%", "motion": "shifts TiS₄ groups"}, {"frequency_cm-1": 153, "symmetry": "B2g", "relative_intensity": null, "raman_active": true, "kinetic_energy": "S 66%, Ti 25%", "motion": "shifts TiS₄ groups"}, {"frequency_cm-1": 155, "symmetry": "Au", "relative_intensity": null, "raman_active": false, "kinetic_energy": "S 99%", "motion": "bends TiS₄ groups"}, {"frequency_cm-1": 156, "symmetry": "B2u (∥ b)", "relative_intensity": 0, "raman_active": false, "kinetic_energy": "S 98%", "motion": "bends TiS₄ groups"}, {"frequency_cm-1": 163, "symmetry": "B1g", "relative_intensity": null, "raman_active": true, "kinetic_energy": "S 99%", "motion": "bends TiS₄ groups"}, {"frequency_cm-1": 170, "symmetry": "B3g", "relative_intensity": null, "raman_active": true, "kinetic_energy": "S 98%", "motion": "bends TiS₄ groups"}, {"frequency_cm-1": 174, "symmetry": "Ag", "relative_intensity": null, "raman_active": true, "kinetic_energy": "S 81%", "motion": "bends TiS₄ groups"}, {"frequency_cm-1": 178, "symmetry": "B2g", "relative_intensity": null, "raman_active": true, "kinetic_energy": "S 91%", "motion": "bends TiS₄ groups"}, {"frequency_cm-1": 181, "symmetry": "Au", "relative_intensity": null, "raman_active": false, "kinetic_energy": "S 70%, Ti 30%", "motion": "bends TiS₄ groups"}, {"frequency_cm-1": 186, "symmetry": "B3u (∥ a)", "relative_intensity": 0, "raman_active": false, "kinetic_energy": "S 95%", "motion": "bends TiS₄ groups"}, {"frequency_cm-1": 186, "symmetry": "B2u (∥ b)", "relative_intensity": 0, "raman_active": false, "kinetic_energy": "S 70%, Ti 28%", "motion": "bends TiS₄ groups"}, {"frequency_cm-1": 186, "symmetry": "B1g", "relative_intensity": null, "raman_active": true, "kinetic_energy": "S 71%, Ti 25%", "motion": "bends TiS₄ groups"}, {"frequency_cm-1": 189, "symmetry": "B3g", "relative_intensity": null, "raman_active": true, "kinetic_energy": "S 78%, Ti 22%", "motion": "bends TiS₄ groups"}, {"frequency_cm-1": 192, "symmetry": "B3u (∥ a)", "relative_intensity": 1, "raman_active": false, "kinetic_energy": "S 77%, Ti 21%", "motion": "bends TiS₄ groups"}, {"frequency_cm-1": 194, "symmetry": "B1u (∥ c)", "relative_intensity": 0, "raman_active": false, "kinetic_energy": "S 93%", "motion": "bends TiS₄ groups"}, {"frequency_cm-1": 198, "symmetry": "B1u (∥ c)", "relative_intensity": 0, "raman_active": false, "kinetic_energy": "S 71%, Ti 28%", "motion": "bends TiS₄ groups"}, {"frequency_cm-1": 202, "symmetry": "Ag", "relative_intensity": null, "raman_active": true, "kinetic_energy": "S 86%", "motion": "bends TiS₄ groups"}, {"frequency_cm-1": 205, "symmetry": "B2g", "relative_intensity": null, "raman_active": true, "kinetic_energy": "S 80%", "motion": "bends TiS₄ groups"}, {"frequency_cm-1": 219, "symmetry": "B2g", "relative_intensity": null, "raman_active": true, "kinetic_energy": "S 88%", "motion": "bends TiS₄ groups"}, {"frequency_cm-1": 221, "symmetry": "B3u (∥ a)", "relative_intensity": 5, "raman_active": false, "kinetic_energy": "S 82%, Ti 17%", "motion": "bends TiS₄ groups"}, {"frequency_cm-1": 221, "symmetry": "B1u (∥ c)", "relative_intensity": 0, "raman_active": false, "kinetic_energy": "S 85%", "motion": "bends TiS₄ groups"}, {"frequency_cm-1": 224, "symmetry": "Ag", "relative_intensity": null, "raman_active": true, "kinetic_energy": "S 87%", "motion": "bends TiS₄ groups"}, {"frequency_cm-1": 405, "symmetry": "Ag", "relative_intensity": null, "raman_active": true, "kinetic_energy": "S 93%", "motion": "stretches Ti–S"}, {"frequency_cm-1": 406, "symmetry": "B2g", "relative_intensity": null, "raman_active": true, "kinetic_energy": "S 95%", "motion": "stretches Ti–S"}, {"frequency_cm-1": 406, "symmetry": "B3u (∥ a)", "relative_intensity": 6, "raman_active": false, "kinetic_energy": "S 97%", "motion": "stretches Ti–S symmetrically"}, {"frequency_cm-1": 409, "symmetry": "B1u (∥ c)", "relative_intensity": 3, "raman_active": false, "kinetic_energy": "S 97%", "motion": "stretches Ti–S symmetrically"}, {"frequency_cm-1": 446, "symmetry": "Ag", "relative_intensity": null, "raman_active": true, "kinetic_energy": "S 51%, Ti 49%", "motion": "stretches Ti–S antisymmetrically"}, {"frequency_cm-1": 453, "symmetry": "B2g", "relative_intensity": null, "raman_active": true, "kinetic_energy": "S 51%, Ti 49%", "motion": "stretches Ti–S antisymmetrically"}, {"frequency_cm-1": 459, "symmetry": "B1g", "relative_intensity": null, "raman_active": true, "kinetic_energy": "S 51%, Ti 49%", "motion": "stretches Ti–S antisymmetrically"}, {"frequency_cm-1": 461, "symmetry": "B1u (∥ c)", "relative_intensity": 58, "raman_active": false, "kinetic_energy": "S 50%, Ti 49%", "motion": "stretches Ti–S antisymmetrically"}, {"frequency_cm-1": 461, "symmetry": "B3g", "relative_intensity": null, "raman_active": true, "kinetic_energy": "S 51%, Ti 49%", "motion": "stretches Ti–S antisymmetrically"}, {"frequency_cm-1": 461, "symmetry": "B2u (∥ b)", "relative_intensity": 100, "raman_active": false, "kinetic_energy": "S 51%, Ti 49%", "motion": "stretches Ti–S antisymmetrically"}, {"frequency_cm-1": 462, "symmetry": "B3u (∥ a)", "relative_intensity": 93, "raman_active": false, "kinetic_energy": "Ti 51%, S 48%", "motion": "stretches Ti–S antisymmetrically"}, {"frequency_cm-1": 462, "symmetry": "Au", "relative_intensity": null, "raman_active": false, "kinetic_energy": "S 51%, Ti 49%", "motion": "stretches Ti–S antisymmetrically"}, {"frequency_cm-1": 480, "symmetry": "Ag", "relative_intensity": null, "raman_active": true, "kinetic_energy": "S 52%, Ti 47%", "motion": "stretches Ti–S antisymmetrically"}, {"frequency_cm-1": 483, "symmetry": "B1u (∥ c)", "relative_intensity": 12, "raman_active": false, "kinetic_energy": "S 52%, Ti 47%", "motion": "stretches Ti–S antisymmetrically"}, {"frequency_cm-1": 490, "symmetry": "B2g", "relative_intensity": null, "raman_active": true, "kinetic_energy": "S 53%, Ti 46%", "motion": "stretches Ti–S antisymmetrically"}, {"frequency_cm-1": 494, "symmetry": "B3u (∥ a)", "relative_intensity": 8, "raman_active": false, "kinetic_energy": "S 57%, Ti 43%", "motion": "stretches Ti–S antisymmetrically"}]}, "ground_state": {"method": "r²SCAN+rVV10", "program": "dft", "energy_above_hull_meV_per_atom": 0, "magnetic_order": "none"}, "notes_on_the_results": {"notes": ["The second strongest line, at 462 cm⁻¹, is 93% as strong as the strongest, so a small error could make them change places.", "The Born charges, as means over directions and each element's atoms, are 2.80 for Ba, 2.74 for Ti and −2.08 for S. A line's dipole needn't follow from the mean Born charges, since their principal values run from 2.28 to 3.36 for Ba and from −3.58 to −1.28 for S.", "The remaining notes are on the crystal's structure and ground state.", "Learned potentials relaxed some other structures of this formula and put them higher, and DFT didn't calculate them, so one may still be lower."]}, "run_times": {"this_property": ["r²SCAN+rVV10 finite-difference Γ-point phonons with their ground state (28 atoms, 24 k-points): 4.0 min on 16 vCPUs (AMD EPYC).", "r²SCAN DFPT permittivity and Born charges with their ground state (28 atoms, 24 k-points, further k-points of its own for the field's response): 65 s on 16 vCPUs (AMD EPYC).", "Together these used 82 vCPU-minutes."]}}